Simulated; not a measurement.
{"formula": "FeNi8Si2", "space_group": "Immm", "property": "relaxed structure and formation energy", "method": {"name": "r²SCAN", "program": "dft", "known_error": "On magnetic metals in our tests, it missed measured formation enthalpies by 0.08 eV per atom and volumes by 2% on average. Its competing phases and elements may have used any of our builds. Put on one zero, their energies agreed within 0.13 meV per atom in nine of ten, but about one magnetic run in fifty ended in another state."}, "notes": ["A learned potential took the relaxation's first steps, and DFT finished it. No distortion of lower symmetry was looked for, except any that an order of spins or orbitals brings, so the crystal may be unstable against one.", "The hull is built from a list of measured and predicted phases of these elements, in the same method. Most of those were relaxed by a learned potential and then loosely by DFT, which in a few left the potential's cell as it was.", "In our tests the cohesive energies of 22 transition metals missed by 0.4 eV per atom on average, and a compound carries its elements' errors in proportion.", "The states at the Fermi level are averaged over about 0.1 eV.", "A label such as Ni1 counts that element's sites, in the structure's order.", "The formation energy is relative to ferromagnetic bcc Fe, ferromagnetic fcc Ni and diamond Si.", "Our list of phases has no other structure of this formula, so none was compared.", "r²SCAN puts the magnetic metals Cr, Fe and Co too low in energy beside many of their compounds, so one that has been made can seem unstable, most of all where that element is among its competing phases. In our tests, the formation energies of CoSb, Co₂P, Zr₂Co, HfCo₂, FeGe, FeSi and Cr₃Si lay about 0.1 to 0.2 eV per atom above measured ones, but those of Pt's alloys with Cr or Fe (CrPt₃, FePt, FePt₃ and Fe₃Pt) lay about as far below.", "r²SCAN can give a metal moments that are too large, or that the real one lacks, and can choose the wrong order."], "structure": {"cell": {"a": 3.639, "b": 6.256, "c": 10.575}, "sites": [["Fe", "2a", 0, 0, 0], ["Ni", "4h", 0, 0.1995, 0.5], ["Ni", "4j", 0.5, 0, 0.1481], ["Ni", "8l", 0, 0.2796, 0.1615], ["Si", "4i", 0, 0, 0.3094]], "relaxed_in": "r²SCAN", "before_relaxation": {"source": "a calculated one from the Alexandria database", "space_group": "Immm", "cell": {"a": 3.673, "b": 6.285, "c": 10.734}, "sites": [["Fe", "2a", 0, 0, 0], ["Ni", "4h", 0, 0.2007, 0.5], ["Ni", "4j", 0.5, 0, 0.1487], ["Ni", "8l", 0, 0.2795, 0.161], ["Si", "4i", 0, 0, 0.3095]]}}, "values": {"formation_energy_eV_per_atom": -0.295, "energy_above_hull_meV_per_atom": 56, "cohesive_energy_eV_per_atom": 4.95, "band_gap_eV": 0.0, "states_at_fermi_level_per_eV_per_atom": 0.53, "unenhanced_sommerfeld_coefficient_mJ_per_K2_per_mol_of_atoms": 1.25, "density_g_per_cm3": 8.02, "volume_Å3_per_atom": 10.94, "magnetic_order": "antiferromagnetic", "kind_of_order_is_decided_in_this_method": true, "net_moment_μB_per_formula_unit": 0.0, "dimensions_of_bonding": 3, "is_polar": false, "nearest_neighbours_Å": {"Ni–Si": 2.3, "Fe–Ni": 2.4}, "neighbours": {"Fe": "12 Ni (4 at 2.40, 4 at 2.45 and 4 at 2.62 Å) [cuboctahedron]", "Ni1": "2 Si at 2.37 Å, 7 Ni (2 at 2.45 and 5 at 2.50 Å) and 2 Fe at 2.62 Å", "Ni2": "2 Fe at 2.40 Å, 8 Ni (2 at 2.44, 2 at 2.45 and 4 at 2.53 Å) and 2 Si at 2.49 Å [cuboctahedron]", "Ni3": "3 Si (2 at 2.30 and 1 at 2.35 Å), 8 Ni at 2.44 to 2.76 Å and 1 Fe at 2.45 Å", "Si": "10 Ni at 2.30 to 2.49 Å"}, "shortest_distances_of_other_pairs_Å": {"Fe–Si": 3.27, "Fe–Fe": 3.64, "Si–Si": 3.64}, "lowest_mixture_of_other_formulas": [{"formula": "Ni3Si", "space_group": "Pm-3m", "share_of_atoms": 0.727, "formation_energy_eV_per_atom": -0.437, "structure_is_from": "the Materials Project"}, {"formula": "FeNi3", "space_group": "Pm-3m", "share_of_atoms": 0.182, "formation_energy_eV_per_atom": -0.13, "structure_is_from": "the Materials Project"}, {"formula": "FeNi", "space_group": "P4/mmm", "share_of_atoms": 0.091, "formation_energy_eV_per_atom": -0.105, "structure_is_from": "the Materials Project"}], "energy_above_that_mixture_meV_per_atom": 56}, "notes_on_the_results": {"notes": ["The relaxed crystal is itself among the listed phases, one from Alexandria."]}, "run_times": {"relaxation_and_ground_state": ["The learned potential PET-OMat, first guess at the structure, which DFT may not use (11 atoms): 8 s on 4 vCPUs (Intel Xeon).", "r²SCAN single point, 2 runs (11 atoms): 13 s (432 k-points, light settings) and 16 s (80 k-points, spin-polarised) on 4 vCPUs (AMD EPYC).", "r²SCAN single point, 14 runs (spin-polarised): from 10 s (11 atoms, 432 k-points, light settings) to 82 s (44 atoms, 144 k-points, light settings) on 16 vCPUs (AMD EPYC), summing to 5.7 min.", "r²SCAN relaxation, 3 runs (spin-polarised): from 17 s (11 atoms, 300 k-points, 5 steps) to 38 s (22 atoms, 360 k-points, 4 steps) on 16 vCPUs (AMD EPYC), summing to 81 s.", "r²SCAN single point with band energies (22 atoms, 360 k-points, bands at 192 k-points, spin-polarised): 61 s on 16 vCPUs (AMD EPYC).", "Together these used 2.2 vCPU-hours."]}}